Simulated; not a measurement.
{"formula": "Cs2PuO5", "space_group": "P4/mmm", "property": "orbital make-up of the electronic states", "method": {"name": "r²SCAN+rVV10, with Löwdin's projections of the states", "program": "our DFT code", "known_error": "In our tests on 61 crystals, our DFT code and VASP agreed within 0.05 eV on a centre and 1 point on a share nine times in ten, but another choice of orbitals often changes a share by 10 to 60% of itself, and typically moves a centre by 0.1 eV, or by 0.3 for an early metal's d and 0.7 for a metal's p."}, "notes": ["Our DFT code projects the states on free atoms' orbitals, made orthogonal by Löwdin's method, and our own script averages over energy, so counts and shares are approximate.", "A shell's centre is the mean energy of the middle 80% of its filled states, over all its element's atoms, and its marks are the means around their 10% and 90% points. Its count includes its share of the bonds, so a formally empty shell has one too.", "What a shell has below the lowest energy that is counted, as in the 2s bands of N, O and F, is left out, so its count can be short.", "Energies are from the valence-band top, and states are counted down to −12 eV, or −17 for Cs 5p. A shell may have gaps between its marks, so its centre is a mean and needn't be a level. Weight in a distant band can pull a mark far out, and the centre too.", "In reality the 5f states of Pu are much changed by spin–orbit coupling and by correlation, which are left out, so their figures are only a rough guide.", "The shares of the highest filled and the lowest empty state are means over any states that are degenerate with them. Those within 0.3 eV can differ, since a flatter band nearby can outweigh that state.", "The rest of the states lies in shells that aren't named, such as most elements' outer s, or in no orbital, as between the atoms. Most metals' empty p shells aren't projected on, so their neighbours' counts and shares take in part of that weight.", "The empty d shell of Cs isn't projected on, so the other atoms' shares take in part of that weight.", "The d shell of Pu is wide enough to take in part of the neighbours' states, so its weight in the filled states can be too high.", "These states are calculated without spin–orbit coupling, which would split Cs 5p.", "The remaining notes are on the crystal's structure and ground state.", "Another structure of this formula, one from Alexandria in space group P4/mmm too, with much the same sites, lies 9 meV per atom below the crystal.", "The ground state's two gaps alone don't show whether spin–orbit coupling has inverted the bands.", "Where empty 5f levels set the gap, that in r²SCAN+rVV10 can be far narrower than a hybrid functional's, and we haven't tested it against measurement.", "With spin–orbit coupling a gap in r²SCAN+rVV10 is usually too narrow, unless the bands are inverted, so it needn't be nearer the real one than the gap without."], "values": {"filled_shells": {"Cs 5p": {"electrons_per_atom": 5.9, "centre_eV": -6.77, "lower_mark_eV": -7.0, "upper_mark_eV": -5.6}, "Pu 6d": {"electrons_per_atom": 1.7, "centre_eV": -3.68, "lower_mark_eV": -6.6, "upper_mark_eV": -2.7}, "Pu 5f": {"electrons_per_atom": 4.7, "centre_eV": -2.46, "lower_mark_eV": -3.4, "upper_mark_eV": -0.9}, "O 2p": {"electrons_per_atom": 4.5, "centre_eV": -2.26, "lower_mark_eV": -3.8, "upper_mark_eV": -0.3}}, "shares_within_0.3_eV_of_the_valence_band_top_percent": {"O 2p": 83, "Pu 5f": 9, "the rest": 8}, "shares_within_0.3_eV_of_the_conduction_band_bottom_percent": {"Pu 5f": 99, "the rest": 1}, "shares_of_the_highest_filled_state_percent": {"O 2p": 81, "Pu 5f": 9, "the rest": 9}, "shares_of_the_lowest_empty_state_percent": {"Pu 5f": 99, "the rest": 1}}, "structure": {"cell": {"a": 6.57, "c": 4.312}, "sites": [["Cs", "2e", 0, 0.5, 0.5], ["Pu", "1a", 0, 0, 0], ["O", "1b", 0, 0, 0.5], ["O", "4j", 0.2008, 0.2008, 0]], "relaxed_in": "r²SCAN+rVV10", "starting_structure": "a calculated one from the Alexandria database"}, "ground_state": {"method": "r²SCAN+rVV10", "program": "our DFT code", "energy_above_hull_meV_per_atom": 96, "magnetic_order": "none"}, "notes_on_the_results": {"notes": ["The highest energy at which Cs 5p holds most of the states is −6.35 eV, and the next band begins 2.15 eV above that."]}, "run_times": {"this_property": ["Our DFT code, r²SCAN+rVV10 single point with density of states (8 atoms, 175 k-points, 1,053-point k-mesh for the density of states): 13 s on 16 vCPUs (Intel Xeon)."]}}